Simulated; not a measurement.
{"material": "amorphous Si₈₃Zr₁₇ oxynitride with 16% N", "family": "silicate glasses and oxynitrides", "design": {"base": "Si", "second": "Zr", "second_percent": 17, "third": null, "third_percent": 0, "fourth": null, "fourth_percent": 0, "nitrogen": 16}, "nominal_atomic_percent": {"N": 10.39, "O": 54.55, "Si": 29.1, "Zr": 5.96}, "method": "One cell of this glass, which learned potentials quenched from the melt and DFT then relaxed. One cell's values scatter about the glass's. Springs kept the hot anions from pairing. So fast a quench leaves more disorder than a real glass has, and the composition may really crystallise or unmix. VASP then calculated the cells in r²SCAN+rVV10 at one k-point, without spin. A cell counts as relaxed if no force is over 0.15 eV/Å. A learned potential proposes how the ions follow a strain or a field, and directions in which it slides are pinned. That can leave one cell's modulus a fifth too high. The moduli are Voigt's averages, an upper bound. Neighbours are counted within 1.32 times the cation's usual distance to its three nearest anions, and their means are over the cations. The mean bond length averages each kind of bond's median. The formation energy is from the elements' crystals and molecules, whose runs had their own cutoff and k-meshes, with no correction. The electrons' responses are plain r²SCAN's. The spectrum is of independent electrons on a finer mesh, with the empty bands raised by HSE06's shift. Tauc's line is fitted where α is 30,000 to 200,000 per cm, and no gap is given where it ends well below the cells' lowest transitions. The index is at 633 nm, from ε∞ in a finite field, with that spectrum's dispersion.", "check_against_measurements": {"summary": "Against measurements on dense films and bulk glasses of oxides and oxynitrides, this method's mean error, and its root-mean-square error in a change, were: density 1% low and 5% (45 cases); Young's modulus 18% low and 21% (29 cases); index 1% high and 3% (34 cases); dielectric constant κ 3% low and 37% (76 cases); Tauc gap 13% low and 23% (31 cases, and 1 with no value). Over amorphous materials of all sorts, they were 1% high and 2% for 50 bond lengths, and 1% high and 13% for 53 coordination numbers. No formation energy or thermal conductivity was compared.", "properties": {"density": {"bar": "met", "least_change_taken_as_resolved": "12%"}, "Young's modulus": {"bar": "missed, with an error in a change of 21% (23% among films), against a bar of 11% and 64% for predicting no change", "least_change_taken_as_resolved": "26%"}, "refractive index": {"bar": "missed, with an error in a change of 4.1% among films, against a bar of 3.5% and 19% for predicting no change", "least_change_taken_as_resolved": "7%"}, "dielectric constant κ": {"bar": "missed, with an error in a change of 37% (45% among films), against a bar of 15% and 90% for predicting no change", "least_change_taken_as_resolved": "57%"}, "Tauc gap": {"bar": "missed, with an error in a change of 23%, against a bar of 9% and 39% for predicting no change", "least_change_taken_as_resolved": "26%"}, "mean bond length": {"bar": "missed, with an error in a change of 2.7% among films, against a bar of 2% and 22% for predicting no change", "least_change_taken_as_resolved": "4%"}, "mean coordination number": {"bar": "missed, with an error in a change of 13% (15% among films), against a bar of 10% and 69% for predicting no change", "least_change_taken_as_resolved": "17%"}}}, "atoms_in_the_cell": {"N": 10, "O": 53, "Si": 28, "Zr": 6}, "density_g_per_cm3": 2.865, "youngs_modulus_gpa": 85.095, "mean_coordination": 4.118, "mean_bond_length_angstrom": 1.722, "formation_energy_ev_per_atom": -2.706, "bulk_modulus_gpa": 53.099, "shear_modulus_gpa": 34.51, "failures": [], "structure_from_the_learned_potential": {"cubic_cell_side_angstrom": 11.078, "positions_angstrom": {"N": [[4.513, 1.539, 0.922], [6.422, 8.005, 2.674], [5.419, 0.555, 7.053], [8.823, 10.525, 9.802], [9.542, 6.142, 2.35], [6.486, 10.352, 0.662], [4.157, 2.833, 6.711], [2.438, 0.6, 6.822], [6.878, 5.357, 3.427], [7.793, 1.739, 8.41]], "O": [[0.087, 1.103, 4.992], [2.428, 10.939, 1.535], [2.775, 6.301, 0.35], [8.152, 7.849, 4.947], [10.556, 10.044, 3.543], [4.683, 4.43, 4.603], [6.236, 0.593, 2.893], [1.042, 5.112, 3.143], [0.175, 4.274, 0.875], [4.678, 6.171, 1.93], [4.33, 9.904, 3.075], [10.459, 8.316, 9.494], [9.685, 5.618, 5.895], [4.328, 0.798, 4.762], [10.114, 1.93, 0.823], [0.553, 6.992, 1.34], [10.83, 5.992, 8.225], [4.533, 4.183, 0.322], [0.815, 2.551, 2.743], [7.343, 1.74, 0.755], [2.264, 3.489, 4.882], [8.635, 3.545, 10.47], [7.386, 5.586, 0.778], [3.138, 9.007, 6.068], [5.171, 6.467, 10.308], [4.812, 7.049, 4.389], [8.388, 6.763, 8.958], [6.32, 9.642, 9.107], [5.702, 7.934, 7.018], [3.007, 0.069, 10.136], [1.759, 2.069, 0.338], [2.065, 8.681, 10.779], [6.378, 9.879, 4.742], [6.789, 3.04, 5.199], [10.232, 9.296, 0.82], [7.645, 8.353, 0.056], [8.553, 3.649, 2.075], [2.078, 9.415, 8.319], [3.12, 3.568, 2.385], [9.688, 7.966, 6.983], [5.701, 3.157, 2.61], [8.273, 9.388, 2.685], [1.957, 10.456, 3.997], [0.46, 10.614, 10.042], [10.7, 7.596, 4.439], [2.382, 8.405, 2.258], [0.399, 3.728, 6.847], [0.616, 9.917, 6.1], [10.343, 0.967, 7.934], [3.292, 5.482, 6.504], [8.262, 10.498, 7.142], [6.77, 4.113, 8.738], [9.203, 3.982, 7.925]], "Si": [[0.462, 2.664, 1.153], [7.103, 8.974, 1.478], [10.353, 4.828, 7.18], [1.817, 3.69, 3.339], [9.843, 7.279, 8.444], [7.331, 9.819, 10.305], [5.663, 6.564, 3.118], [6.104, 0.822, 1.276], [2.95, 0.925, 0.442], [7.319, 8.752, 3.935], [0.465, 10.641, 4.622], [2.091, 9.993, 6.802], [10.236, 9.693, 10.349], [2.756, 9.923, 2.728], [11.067, 5.515, 1.943], [4.306, 5.794, 0.415], [5.27, 10.902, 3.918], [3.563, 4.081, 5.744], [8.128, 5.235, 2.202], [3.966, 1.157, 6.369], [8.192, 3.263, 8.933], [8.656, 2.676, 0.791], [6.102, 3.915, 4.013], [9.618, 7.226, 5.539], [1.925, 9.97, 9.813], [2.008, 7.61, 0.88], [4.448, 3.145, 1.583], [8.852, 0.405, 8.3]], "Zr": [[10.241, 8.339, 2.57], [4.113, 7.295, 6.156], [6.401, 9.838, 7.148], [6.238, 2.459, 7.065], [0.619, 1.745, 6.737], [7.011, 5.821, 9.975]]}}, "structure_relaxed_by_dft": {"cubic_cell_side_angstrom": 11.04, "positions_angstrom": {"N": [[4.496, 1.528, 0.908], [6.392, 7.961, 2.677], [5.414, 0.572, 7.041], [8.788, 10.474, 9.772], [9.489, 6.123, 2.359], [6.435, 10.295, 0.642], [4.148, 2.832, 6.706], [2.432, 0.613, 6.82], [6.837, 5.34, 3.438], [7.764, 1.747, 8.416]], "O": [[0.063, 1.123, 5.017], [2.41, 10.896, 1.501], [2.733, 6.248, 0.348], [8.213, 7.839, 4.875], [10.42, 10.012, 3.612], [4.653, 4.409, 4.589], [6.212, 0.571, 2.88], [1.033, 5.083, 3.134], [0.16, 4.246, 0.872], [4.648, 6.14, 1.91], [4.288, 9.863, 3.069], [10.456, 8.301, 9.481], [9.682, 5.61, 5.879], [4.304, 0.806, 4.745], [10.077, 1.891, 0.815], [0.519, 6.955, 1.32], [10.826, 5.988, 8.219], [4.516, 4.157, 0.294], [0.814, 2.51, 2.726], [7.314, 1.723, 0.737], [2.251, 3.45, 4.87], [8.631, 3.551, 10.454], [7.333, 5.56, 0.789], [3.224, 9.072, 6.031], [5.13, 6.475, 10.26], [4.734, 7.016, 4.374], [8.375, 6.779, 8.891], [6.289, 9.566, 9.058], [5.722, 7.852, 6.953], [3.035, 0.051, 10.074], [1.757, 2.064, 0.302], [2.078, 8.636, 10.733], [6.352, 9.833, 4.728], [6.776, 3.016, 5.183], [10.228, 9.299, 0.843], [7.603, 8.287, 0.047], [8.521, 3.625, 2.088], [2.086, 9.347, 8.277], [3.107, 3.554, 2.368], [9.723, 7.968, 6.943], [5.684, 3.136, 2.597], [8.222, 9.374, 2.642], [1.892, 10.447, 3.956], [0.485, 10.595, 10.009], [10.775, 7.552, 4.414], [2.324, 8.375, 2.251], [0.455, 3.749, 6.846], [0.628, 9.866, 6.087], [10.306, 0.955, 7.924], [3.248, 5.463, 6.491], [8.212, 10.465, 7.116], [6.766, 4.148, 8.726], [9.196, 3.969, 7.894]], "Si": [[0.458, 2.634, 1.135], [7.049, 8.923, 1.464], [10.35, 4.829, 7.169], [1.807, 3.658, 3.326], [9.844, 7.284, 8.411], [7.295, 9.767, 10.258], [5.611, 6.531, 3.119], [6.078, 0.807, 1.264], [2.947, 0.917, 0.411], [7.304, 8.725, 3.912], [0.42, 10.622, 4.633], [2.104, 9.975, 6.777], [10.217, 9.682, 10.327], [2.715, 9.892, 2.713], [11.008, 5.488, 1.943], [4.273, 5.766, 0.395], [5.241, 10.856, 3.91], [3.538, 4.064, 5.735], [8.082, 5.211, 2.213], [3.959, 1.161, 6.357], [8.182, 3.276, 8.918], [8.628, 2.658, 0.797], [6.076, 3.893, 4.007], [9.666, 7.215, 5.506], [1.936, 9.923, 9.767], [1.973, 7.568, 0.869], [4.435, 3.13, 1.567], [8.809, 0.406, 8.282]], "Zr": [[10.191, 8.325, 2.583], [4.072, 7.275, 6.154], [6.362, 9.79, 7.107], [6.22, 2.471, 7.061], [0.627, 1.764, 6.756], [6.996, 5.875, 9.951]]}}, "run_times": ["melt and quench on the learned potential PET-MAD-S 1.6 (with VASP's single points, to correct its pressure), 6 runs (97 to 100 atoms): 4,090 to 4,851 s each on 4 vCPUs (Intel Xeon).", "r²SCAN+rVV10 relaxation in VASP, 6 runs (97 to 100 atoms): 216 to 1,030 s each on 16 vCPUs (AMD EPYC, Intel Xeon).", "r²SCAN response to a field in VASP, 4 runs (97 to 100 atoms): 835 to 1,590 s each on 16 vCPUs (AMD EPYC, Intel Xeon).", "r²SCAN+rVV10 force constants in VASP, 4 runs (97 to 100 atoms): 468 to 809 s each on 16 vCPUs (AMD EPYC).", "r²SCAN+rVV10 elastic constants in VASP, 6 runs (97 to 100 atoms): 636 to 1,233 s each on 16 vCPUs (AMD EPYC, Intel Xeon).", "HSE06 levels in VASP, 4 runs (97 to 100 atoms): 99 to 171 s each on 16 vCPUs (Intel Xeon).", "r²SCAN optical spectrum in VASP, 4 runs (97 to 100 atoms): 417 to 879 s each on 16 vCPUs (AMD EPYC, Intel Xeon).", "r²SCAN response to a field in VASP (again, by damped steps, as the Born charges had missed their sum rule), 2 runs (97 atoms): 1,877 to 2,568 s each on 16 vCPUs (AMD EPYC, Intel Xeon)."]}